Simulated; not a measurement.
{"formula": "Ba3NbAs3O", "space_group": "Pnma", "property": "dielectric response", "method": {"name": "r²SCAN perturbation theory for the field, and r²SCAN+rVV10 finite displacements for the vibrations, at 0 K", "program": "dft", "known_error": "In our tests against measurements, in r²SCAN, electronic permittivities over 5, in transition metals' compounds, were typically 16% too high (12 crystals), and static ones under 20 in those compounds were 13% off (10, mostly measured at room temperature)."}, "notes": ["In our tests on crystals that have gaps under 1.5 eV and no Pb or Bi, the electronic permittivity was up to 40% off.", "The indices and the reflectance, at normal incidence, hold well below the gap and above the vibrations, and the polarisability is by Clausius and Mossotti's relation. A single permittivity is a mean over directions, and the single index and the reflectance follow from the mean electronic permittivity. The principal indices are listed lowest first, and the birefringence is their spread.", "Tensors have x along a and y in the plane of a and b, and a Born tensor is that of the atom at its site's listed position, with a row for each direction of the field. An element's sites are numbered in the structure's order.", "The listed frequencies are harmonic, at Γ and transverse, with each degenerate set given once. Stability away from Γ wasn't calculated.", "The remaining notes are on the crystal's structure and ground state.", "The gap in r²SCAN+rVV10 is typically 20 to 30% too narrow, by our tests."], "caution": "Some of these results are doubtful; see the notes after them.", "structure": {"cell": {"a": 6.746, "b": 11.124, "c": 13.497}, "sites": [["Ba", "4c", 0.2232, 0.25, 0.1265], ["Ba", "8d", 0.2438, 0.5461, 0.3683], ["Nb", "4c", 0.1607, 0.25, 0.5454], ["As", "4c", 0.2241, 0.25, 0.3659], ["As", "8d", 0.2361, 0.5553, 0.117], ["O", "4c", 0.3838, 0.25, 0.9463]], "relaxed_in": "r²SCAN+rVV10", "starting_structure": "a calculated one from the Materials Project"}, "values": {"static_permittivity": 13.7, "electronic_permittivity": 7.01, "ionic_permittivity": 6.72, "refractive_index": 2.65, "principal_refractive_indices": [2.434, 2.7, 2.798], "birefringence": 0.365, "reflectance_below_the_gap": 0.204, "electronic_polarisability_Å3_per_formula_unit": 40.3, "static_permittivity_tensor": [[10.9, 0, 0], [0, 16.4, 0], [0, 0, 13.9]], "electronic_permittivity_tensor": [[5.92, 0, 0], [0, 7.83, 0], [0, 0, 7.29]], "born_charges_e": [{"site": "Ba1", "mean": 3.02, "tensor": [[2.77, 0, -0.46], [0, 3.43, 0], [-0.13, 0, 2.85]]}, {"site": "Ba2", "mean": 2.45, "tensor": [[2.65, -0.41, -0.28], [-0.11, 2.34, -0.52], [-0.12, -0.19, 2.38]]}, {"site": "Nb", "mean": 2.28, "tensor": [[1.43, 0, 0.14], [0, 3.24, 0], [-0.08, 0, 2.17]]}, {"site": "As1", "mean": -2.65, "tensor": [[-1.84, 0, 0.13], [0, -2.01, 0], [0.22, 0, -4.1]]}, {"site": "As2", "mean": -2.69, "tensor": [[-2.02, -0.3, 0.1], [-0.56, -3.84, 0.86], [0.19, 1.11, -2.2]]}, {"site": "O", "mean": -2.18, "tensor": [[-3.61, 0, 0], [0, -1.66, 0], [-0.17, 0, -1.27]]}], "infrared_active_frequencies_cm-1": [36, 45, 50, 65, 69, 78, 80, 92, 96, 98, 101, 103, 104, 106, 115, 117, 119, 124, 124, 124, 134, 134, 141, 157, 157, 261, 261, 265, 269, 281, 321, 338, 343, 653, 658], "permittivity_that_each_adds": [0.02, 0.46, 0.02, 0.0, 0.27, 0.47, 0.0, 1.1, 0.05, 0.25, 0.07, 0.68, 0.09, 0.13, 0.18, 0.0, 0.07, 0.42, 1.07, 0.16, 0.15, 0.07, 0.12, 0.0, 0.16, 0.0, 0.01, 0.0, 0.04, 0.07, 0.21, 0.0, 0.26, 0.12, 0.0], "other_optical_frequencies_cm-1": [17, 23, 45, 46, 48, 49, 50, 52, 57, 60, 61, 65, 67, 73, 76, 77, 82, 85, 87, 88, 95, 97, 100, 102, 104, 105, 111, 111, 112, 115, 118, 118, 121, 121, 122, 124, 125, 127, 137, 139, 139, 141, 160, 160, 259, 261, 271, 278, 279, 279, 283, 315, 324, 336, 343, 354, 651, 652], "highest_polar_longitudinal_frequency_cm-1": 673}, "ground_state": {"method": "r²SCAN+rVV10", "program": "dft", "energy_above_hull_meV_per_atom": 0, "magnetic_order": "none"}, "notes_on_the_results": {"notes": ["The least direct gap is only 1.34 eV in r²SCAN+rVV10, whose gaps are usually too narrow, so the electronic permittivity and the figures that grow with it may be too large. In our tests r²SCAN's ε∞ was 7% above measurement in GaAs, but 29% in Cu₂O, whose band edge has d states.", "Of the 6.72 that the ions add to the mean permittivity, 1.10 comes from the vibration at 92 cm⁻¹ (kinetic energy 52% As and 45% Ba), 1.07 from that at 124 cm⁻¹ (57% As and 37% Ba) and 0.68 from that at 103 cm⁻¹ (56% As and 42% Ba). The lowest vibration that adds 0.1 or more is at 45 cm⁻¹ (63% Ba and 35% As), and adds 0.46. The polar vibrations' mean frequency, weighted by what each adds and taken over inverse squares, is 93 cm⁻¹.", "The lowest optical vibration's kinetic energy is 51% Ba, 37% As and 11% Nb, and the highest one's 86% O and 14% Nb.", "The lowest frequency is too near zero to tell whether the crystal would distort, since for such a vibration a real one under 20 cm⁻¹ can't be told from an imaginary one.", "The structure's symmetry forbids piezoelectricity."]}, "run_times": {"this_property": ["r²SCAN+rVV10 finite-difference Γ-point phonons with their ground state (32 atoms, 24 k-points): 9.3 min on 16 vCPUs (AMD EPYC).", "r²SCAN DFPT permittivity and Born charges with their ground state (32 atoms, 24 k-points, further k-points of its own for the field's response): 79 s on 16 vCPUs (AMD EPYC).", "Together these used 2.8 vCPU-hours."]}}